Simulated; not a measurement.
{"property": "binding energies and charge levels of a defect pair", "host": "silicon", "formula": "Si", "space_group": "Fd-3m", "defect": "Al on a site of Si next to P on a site of Si", "symbol": "Al_Si–P_Si", "method": "The defects' values and the gaps are calculated by DFT, and not measured. The main ones are the hybrid HSE06's, with r²SCAN's beside them where those were obtained. The program is the DFT code, a plane-wave PAW code, at 420 eV, with one mean-value k-point in each supercell. In every functional the cell is held at r²SCAN's lattice, and the host's sites and the distances between them are r²SCAN's. At each charge r²SCAN relaxed many starts in the small cell (sites, bonds made or broken, spins and random moves), and the best of those in the main cell. HSE06 then relaxed the best few at the charges that might be stable, with further starts where a carrier might settle on one atom. In the main cell the lowest states' energies add r²SCAN's change from that k-point to a 2×2×2 mesh. Charged cells have Kumagai and Oba's correction (Phys. Rev. B 89, 195205), by our own code, with the static permittivity. Band edges are the perfect crystal's in the same functional, a hybrid's from a coarse mesh plus r²SCAN's change to a fine one, and they aren't shifted to the measured gap. As a check of the size, r²SCAN's lowest structures were relaxed again in the large cell. There is no spin–orbit coupling, dispersion term or vibrational energy. Each run's spin is collinear and fixed. Open shells with no net spin were tried only on dangling bonds in a covalent crystal, or where some moments had turned over by themselves. Holes on separate anions were mostly tried only with parallel spins, so their net spin is undecided.", "known_error": "Against 60 measured levels of pairs, most of them in Si and none a deep one in an oxide, this method's HSE06 missed by 0.09 eV on average and by at most 0.42, so close levels or spins may be in the wrong order, and 14 of the 60 came out metastable or at or beyond a band's edge. Against 18 measured binding energies HSE06 missed by 0.21 eV on average and by at most 0.74, nearly always binding too strongly. Other functionals' values weren't checked against measurements. Levels in wide-gap oxides and nitrides are probably less sure, since they move with the share of exact exchange. The large cell moved about 95% of r²SCAN's levels and bindings by 0.09 eV or less, though it tends to move a layered host's further. Searching 61 defects again, with three times the random moves, found a lower state in HSE06 for 5 of them, by 0.2 to 0.5 eV, and at 7 of 183 stable charges.", "definitions": "The two parts are nearest neighbours of their kinds of site, and an interstitial lies beside its partner or on an atom beside it. A binding energy is the separate parts' energy less the pair's, so it's positive where they attract. At a fixed charge the parts share it in the cheapest way that their counted states allow, which may leave a hole (h⁺) or an electron (e⁻) to the crystal. At a given Fermi level each has its own stable charge, and electrons come and go at that level. A neutral defect is the lowest of its neutral state and its charged ones with their carriers given to the crystal, at the band's edge or self-trapped. Each charge has the lowest sites, shape and spin that were found for it, so a level may join states on unlike sites. Levels are thermodynamic. Stable charges, structures and unlabelled values are HSE06's. A level at or just beyond an edge is of a localised state, and may lie inside the real gap, above all where HSE06's is too narrow. Another functional's values are for the same charges, from its own valence band, and may lie outside its own gap. They're left out where no such state was obtained in it, or its lowest isn't counted. A state isn't counted if a carrier has over 30% of its weight spread on the far half of the atoms, so shallow, hydrogen-like levels are missing, and such a donor or acceptor shows as charged across the gap. Nor is one in which the host breaks down at an extreme charge, by joining its anions with more holes than the parts bring or by further atoms leaving their sites, though most that have a milder charge's shape do count, as do most pairs with v_O at +2. Such states weren't searched in full. A state's energy is its cell's less the perfect cell's, with its electrons exchanged at the valence band's top and no reservoir for its atoms. Its nearest atoms are in Å from its middle. An atom's moment is the spin in its share of the cell, which can be a neighbour's dangling bond's. A small v is a vacancy.", "notes_with_values_in_HSE06_unless_they_name_another_method": [], "band_gap_eV": {"HSE06": 1.14, "r2SCAN": 0.77}, "binding_energies": {"at_fixed_charge": [{"reaction": "Al_Si(-1) + P_Si(+1) → Al_Si–P_Si(0)", "binding_eV": {"HSE06": 0.88, "r2SCAN": 0.87, "r2SCAN_in_the_large_cell": 0.87}}], "by_fermi_level_in_HSE06": [{"fermi_level": "the valence band's top", "reaction": "Al_Si(-1) + P_Si(+1) → Al_Si–P_Si(0)", "binding_eV": {"HSE06": 0.88}}, {"fermi_level": "mid-gap", "reaction": "Al_Si(-1) + P_Si(+1) → Al_Si–P_Si(0)", "binding_eV": {"HSE06": 0.88}}, {"fermi_level": "the conduction band's bottom", "reaction": "Al_Si(-1) + P_Si(+1) → Al_Si–P_Si(0)", "binding_eV": {"HSE06": 0.88}}], "between_neutral_defects_in_HSE06": {"binding_eV": {"HSE06": 2.03}, "with_their_carriers_in_the_crystal": ["Al_Si(-1)", "P_Si(+1)"]}, "further_apart_in_r2SCAN": {"charge": 0, "about": "Some pairings beyond nearest neighbours, on the nearest pair's kinds of site, each relaxed once at its spin, with no search. A negative energy means that it's bound more strongly.", "pairings": [{"sites_apart_Å": 3.85, "energy_above_the_nearest_pair_eV": {"r2SCAN": 0.54}}, {"sites_apart_Å": 4.52, "energy_above_the_nearest_pair_eV": {"r2SCAN": 0.62}}, {"sites_apart_Å": 5.45, "energy_above_the_nearest_pair_eV": {"r2SCAN": 0.65}}]}}, "stable_charges_in_HSE06": [0], "charge_transition_levels": [], "parts_alone": {"Al_Si": {"stable_charges_in_HSE06": [-1], "charge_transition_levels": []}, "P_Si": {"stable_charges_in_HSE06": [1], "charge_transition_levels": []}}, "states": [{"method": "HSE06, with r²SCAN's change to the finer mesh in its energy", "charge": 0, "stable_for_fermi_levels_eV": [0.0, 1.14], "net_spin_μB": 0, "structure": "One Al lies on a 4-fold site of Si, with 1 P at 2.42 Å and 3 Si at 2.42 Å. One P lies on a 4-fold site of Si, with 3 Si at 2.32 Å and 1 Al at 2.42 Å. Those two atoms are 2.42 Å apart.", "energy_eV": {"HSE06": -21.564}, "of_which_Kumagai_Oba_correction_eV": 0, "nearest_atoms": ["Al -0.70 0.70 0.70", "P 0.70 -0.70 -0.70", "Si 2.01 -2.02 0.68", "Si -0.68 -2.02 -2.01", "Si 2.01 0.68 -2.01", "Si -2.10 2.09 -0.70", "Si 0.70 2.09 2.10", "Si -2.10 -0.70 2.10"]}], "search": {"charges_tried": [-2, -1, 0, 1, 2], "r2SCAN_relaxations_in_the_small_cell": 190, "r2SCAN_relaxations_in_the_main_cell": 5, "HSE06_relaxations": 1}, "host_crystal": {"lattice": "relaxed in r²SCAN", "primitive_cell_Å": ["0.0000 2.7221 -2.7221", "-2.7221 -2.7221 0.0000", "0.0000 2.7221 2.7221"], "atoms_Å": ["Si -2.0415 0.6805 -2.0416", "Si -0.6805 2.0416 2.0416"], "static_permittivity_in_r2SCAN_xx_yy_zz": [11.7, 11.7, 11.7], "supercells": {"small": {"atoms": 64, "nearest_image_Å": 10.9}, "main": {"atoms": 216, "nearest_image_Å": 16.3, "matrix": [[-3, -6, -3], [-3, 0, 3], [-3, 0, -3]], "k_point": [0.23, -0.23, -0.25]}, "large": {"atoms": 512, "nearest_image_Å": 21.8}}}, "run_times": ["search of many r²SCAN relaxations, four at a time, in the small cell, 9 runs (64 atoms): 216 to 766 s each on 16 vCPUs (AMD EPYC).", "r²SCAN relaxation, in the main cell, 9 runs: 67 to 168 s each on 8 vCPUs (AMD EPYC).", "HSE06 band edges, in the primitive cell (2 atoms): 7 s on 32 vCPUs (AMD EPYC).", "r²SCAN band edges, in the primitive cell, 2 runs (2 atoms): 6 to 14 s each on 32 vCPUs (AMD EPYC).", "HSE06 relaxation, in the main cell, 2 runs: 7 to 8 s each on one H100.", "r²SCAN single point, in the main cell on 2×2×2 k-points, 6 runs: 87 to 122 s each on 16 vCPUs (AMD EPYC).", "r²SCAN single point, in the main cell: 73 s on 8 vCPUs (AMD EPYC).", "r²SCAN relaxation, in the large cell: 113 s on 32 vCPUs (AMD EPYC).", "r²SCAN relaxation, in the large cell: 9 s on one H100."]}